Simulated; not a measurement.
{"property": "hyperfine couplings of a paramagnetic defect, as ESR and ENDOR would see them", "host": "silicon", "formula": "Si", "defect": "Mo on a site of Si", "symbol": "Mo_Si", "charge": -1, "spin_S": "1/2", "method": "Every coupling is calculated by DFT, and not measured, in the plane-wave PAW program VASP 6.6.1 (a patched build), with the tensors as in Szász, Hornos, Marsman and Gali (Phys. Rev. B 88, 075202). Each is under its method's name: the screened hybrid HSE06; DD-PBE0, an unscreened hybrid with a share of 1/ε∞ = 0.089 of exact exchange (with ε∞ from HSE06 in our DFT code); the meta-GGA r²SCAN; or the GGA PBEsol. With less exact exchange a trapped carrier tends to spread further. The cell has 216 sites, on r²SCAN's lattice from our DFT code, with the Γ point alone, a cutoff of 400 eV and the PAW files Mo_sv_GW and Si_GW. The starting structure and the spin came from an earlier search over sites, shapes and spins, in r²SCAN and HSE06 in our DFT code. HSE06 relaxed it at that spin, aiming at forces under 0.05 eV/Å. Each method was then made self-consistent at that one structure and spin, from HSE06's orbitals. To show the one k-point's error, which is probably smaller in the hybrids, PBEsol was also run on a 2×2×2 Monkhorst–Pack mesh. The contact term includes VASP's perturbative term for the core's polarisation at Mo, which VASP finds with a GGA's potential in every method. It leaves out the frozen core's polarisation at Si. The calculation is scalar-relativistic, with no spin–orbit coupling, and so has no g shift and no orbital term. It has no vibrations either. Nuclear spins, moments and abundances are from EasySpin's table, after Stone (IAEA INDC(NDS)-0658 and 0650).", "lab_check": "For transition-metal guests' own nuclei, the method missed its check against 28 measured couplings: HSE06's median error in a coupling's size was 39%, with 8 within 30%. DD-PBE0's was 39%, r²SCAN's 51% and PBEsol's 48%. Even the 16 d³ and d⁵ ions of V to Fe, which have little orbital moment, were all too small in size in HSE06, by 30 to 57%. The 5 d⁷ and d⁸ ions of Co, Ni and Cu, whose orbital term is left out, were all too large, by 15 to 216%. For nuclei other than transition-metal guests' own, the method passed its check against 73 measured couplings of 45 centres: HSE06's median error in a coupling's size was 7%, with 65 within 30%. DD-PBE0's was 7%, r²SCAN's 10% and PBEsol's 19%. HSE06's median error in 16 measured quadrupole couplings' sizes was 8%, and 58 of 71 centres had the point group of their source's model. Signs weren't checked, and many of the measured values were read from abstracts or from others' tables. Another 8 measured centres have no finished calculation.", "known_error": "In tests in HSE06 on a few centres, the largest coupling of the atom with the most spin changed by up to 7% in a cell twice as large (5 centres, in SiC, AlN, Si₃N₄ and HfO₂), by up to 3% with a higher cutoff and finer grids (9 centres), and by under 1% when relaxed further (10). In the first two of those tests, weaker couplings changed by up to 11% and 6%. All of those were at the Γ point. For five more centres in smaller cells of InGaZnO₄, In₂O₃ and ZnO, three of them at a mean-value point, the higher cutoff and finer grids changed none by over 4%. In narrower gaps the spin reaches further, and the errors are larger: for Se⁺ in Si, in PBEsol, 512 sites on a mesh changed the nearest Si's coupling by about 20%, and a weaker one by over a factor of two. Each PAW file was tested on a few small radicals or free ions, against all-electron X2C in PySCF in the same functional, with the coupling's operator by our own code. Each isotope below has VASP's error in a for the worst test with s-like spin, and for the worst with pure p or d spin, whose a comes from polarisation alone, where there was such a test. Those errors are percentages of the all-electron HSE06 value, and a positive one lies on the side away from zero. With p or d spin, much of r²SCAN's and PBEsol's difference from HSE06 in a is this error in the core's treatment, so b and the atoms' spins compare the functionals more fairly. The field gradients weren't tested in that way. Quadrupole couplings of B, Zn, Ga, Ge and In may be somewhat off. Searching 47 defects again, with three times the random moves, found a state that was over 0.1 eV lower at 5 of their 154 stable charges (3%), all in oxides.", "definitions": "Couplings are for H = S·A·I, with the state's whole spin S, and include the sign of the isotope's magnetic moment. The isotropic part a is the contact term. The axial part b is half of the dipolar principal value of largest size, so an axial tensor has a + 2b along its axis and a − b across it. At g = 2, 28.0 MHz splits a line by 1 mT. Vzz is the electric field gradient's principal value of largest size, and η is |Vxx − Vyy|/|Vzz|. In the methods other than HSE06, b and Vzz are from the principal values whose axes lie nearest to HSE06's. An atom's spin is the net spin, in electrons, of all the space that is nearer to it than to any other atom, so a vacancy's is shared among its neighbours. The parts by angular momentum are those within its PAW sphere, which misses much of a diffuse orbital and can take in some of a neighbour's. Places are in Å from the defect's middle. They and the axes are in the Cartesian frame of the primitive cell below. A small v is a vacancy.", "notes": ["Another state, with S = 3/2, was relaxed too, and in HSE06 lies 0.33 eV above this one.", "Spin lies in the d shell of Mo. Except in high-spin d⁵ and octahedral d³, the missing orbital term can change its couplings by up to a factor of three, or even their sign."], "structure_in_HSE06": {"in_words": "One Mo lies on a 4-fold site of Si, with 4 Si at 2.41 Å.", "atoms_as_element_x_y_z_spin": ["Mo 0.00 0.00 0.00 1.01", "Si 1.39 1.40 1.38 0.00", "Si -1.40 -1.40 1.38 0.00", "Si 1.40 -1.40 -1.39 0.00", "Si -1.40 1.40 -1.39 0.00"]}, "spin_on_all_atoms_by_element": {"HSE06": {"Mo": 1.01, "Si": -0.01}, "DD-PBE0": {"Mo": 0.94, "Si": 0.06}, "r²SCAN": {"Mo": 1.04, "Si": -0.04}, "PBEsol": {"Mo": 0.84, "Si": 0.16}, "PBEsol on the mesh": {"Mo": 0.84, "Si": 0.16}}, "isotopes": {"⁹⁵Mo": {"I": "5/2", "γ/2π_MHz/T": -2.788, "Q_barn": -0.022, "natural_abundance_percent": 15.92, "tests_on_radicals": {"with pure d spin": {"all_electron_a_in_HSE06_MHz": 182, "VASP's_error_percent": {"HSE06": -7, "r²SCAN": -14, "PBEsol": -7}}}}, "²⁹Si": {"I": "1/2", "γ/2π_MHz/T": -8.465, "natural_abundance_percent": 4.6832, "tests_on_radicals": {"with s-like spin": {"all_electron_a_in_HSE06_MHz": -416, "VASP's_error_percent": {"HSE06": 1, "r²SCAN": -5, "PBEsol": 2}}, "with pure p spin": {"all_electron_a_in_HSE06_MHz": -145, "VASP's_error_percent": {"HSE06": 3, "r²SCAN": -15, "PBEsol": 8}}, "VASP's_error_in_b_in_HSE06_percent": -1}}}, "about_the_shells": "No symmetry was imposed on the runs. The approximate point group has those of the crystal's operations that keep the nearby atoms within 0.07 Å (0.2 Å in a flexible network, if its bonds match), and the main spins and their couplings within 15%, in HSE06 or on a mesh if one was run. Spins and tensors are averaged over it, since the supercell and its k-point often have less symmetry than the defect. Where they split like nuclei by more than that, the group found is too low. A shell is the nuclei of one element that lie about as far from the defect's middle and whose principal values match within about 5% of the largest, by symmetry or by chance. Its values are their mean, and its place, neighbours and axis are those of one of them. Only the defect's own atoms, those with the most spin and the most strongly coupled are given, and none that lies nearly as close to the defect's image in the next cell. The values are for one frozen structure, whose spin can be gathered on fewer atoms than ESR finds. A real centre that hops or tunnels between like distortions shows their average, and one on another of the host's sites may differ.", "approximate_point_group": "D2d", "shells": [{"nucleus": "⁹⁵Mo", "count": 1, "role": "the defect's own and the one with the most spin in HSE06", "place_Å": "0.00 0.00 0.00", "neighbours": "4 Si at 2.41 Å", "spin_on_each_atom": {"HSE06": 1.011, "DD-PBE0": 0.938, "r²SCAN": 1.043, "PBEsol": 0.838, "PBEsol on the mesh": 0.838}, "spin_in_its_sphere_in_HSE06": {"s": 0.006, "p": -0.005, "d": 0.763}, "core's_part_of_a_in_HSE06_MHz": 15.3, "axial_b_MHz": {"HSE06": -16.5, "DD-PBE0": -15.7, "r²SCAN": -10.9, "PBEsol": -15.1, "PBEsol on the mesh": -16.6}, "principal_values_in_HSE06_MHz": [52.9, 52.9, 3.44], "axis_of_b_in_HSE06": "0.00 0.00 1.00", "quadrupole_coupling_eQVzz/h_MHz": {"HSE06": -3.23, "DD-PBE0": -2.97, "r²SCAN": -2.41, "PBEsol": -2.66, "PBEsol on the mesh": -3.09}, "η_in_HSE06": 0.0}, {"nucleus": "²⁹Si", "count": 4, "place_Å": "1.40 -1.40 -1.39", "from_the_nearest_atom_with_the_most_spin_Å": 2.41, "neighbours": "3 Si at 2.35 to 2.36 Å and 1 Mo at 2.41 Å", "spin_on_each_atom": {"HSE06": -0.002, "DD-PBE0": 0.008, "r²SCAN": 0.002, "PBEsol": 0.017, "PBEsol on the mesh": 0.016}, "spin_in_its_sphere_in_HSE06": {"s": -0.005, "p": -0.015, "d": 0.006}, "isotropic_a_MHz": {"HSE06": 45.6, "DD-PBE0": 37.4, "r²SCAN": 40.8, "PBEsol": 31.0, "PBEsol on the mesh": 31.4}, "axial_b_MHz": {"HSE06": 1.45, "DD-PBE0": 0.92, "r²SCAN": 0.79, "PBEsol": 0.59, "PBEsol on the mesh": 0.73}, "principal_values_in_HSE06_MHz": [48.5, 44.5, 43.9], "axis_of_b_in_HSE06": "-0.55 0.55 0.63"}, {"nucleus": "²⁹Si", "count": 4, "place_Å": "-2.74 -2.73 -0.01", "from_the_nearest_atom_with_the_most_spin_Å": 3.87, "neighbours": "4 Si at 2.35 to 2.36 Å", "spin_on_each_atom": {"HSE06": 0.014, "DD-PBE0": 0.017, "r²SCAN": 0.018, "PBEsol": 0.019, "PBEsol on the mesh": 0.019}, "spin_in_its_sphere_in_HSE06": {"s": 0.004, "p": 0.006}, "isotropic_a_MHz": {"HSE06": -34.1, "DD-PBE0": -37.5, "r²SCAN": -39.1, "PBEsol": -41.9, "PBEsol on the mesh": -39.3}, "axial_b_MHz": {"HSE06": -1.95, "DD-PBE0": -2.11, "r²SCAN": -2.31, "PBEsol": -2.28, "PBEsol on the mesh": -2.32}, "principal_values_in_HSE06_MHz": [-38.0, -32.1, -32.1], "axis_of_b_in_HSE06": "0.59 0.59 0.54"}, {"nucleus": "²⁹Si", "count": 8, "place_Å": "-2.73 0.01 -2.74", "from_the_nearest_atom_with_the_most_spin_Å": 3.87, "neighbours": "4 Si at 2.35 to 2.36 Å", "spin_on_each_atom": {"HSE06": 0.002, "DD-PBE0": 0.004, "r²SCAN": 0.005, "PBEsol": 0.005, "PBEsol on the mesh": 0.004}, "spin_in_its_sphere_in_HSE06": {"p": 0.002}, "isotropic_a_MHz": {"HSE06": 2.46, "DD-PBE0": -0.01, "r²SCAN": 3.41, "PBEsol": -3.84, "PBEsol on the mesh": -4.02}, "axial_b_MHz": {"HSE06": -0.73, "DD-PBE0": -0.82, "r²SCAN": -1.16, "PBEsol": -0.85, "PBEsol on the mesh": -0.81}, "principal_values_in_HSE06_MHz": [3.21, 3.17, 1.0], "axis_of_b_in_HSE06": "0.63 0.40 0.67"}, {"nucleus": "²⁹Si", "count": 4, "place_Å": "-4.09 4.09 -1.36", "from_the_nearest_atom_with_the_most_spin_Å": 5.94, "neighbours": "4 Si at 2.35 to 2.36 Å", "spin_on_each_atom": {"HSE06": 0.002, "DD-PBE0": 0.003, "r²SCAN": 0.003, "PBEsol": 0.005, "PBEsol on the mesh": 0.004}, "spin_in_its_sphere_in_HSE06": {"p": 0.001}, "isotropic_a_MHz": {"HSE06": -1.25, "DD-PBE0": -1.66, "r²SCAN": -1.56, "PBEsol": -1.77, "PBEsol on the mesh": -2.46}, "axial_b_MHz": {"HSE06": -0.3, "DD-PBE0": -0.41, "r²SCAN": -0.45, "PBEsol": -0.54, "PBEsol on the mesh": -0.51}, "principal_values_in_HSE06_MHz": [-1.85, -0.98, -0.93], "axis_of_b_in_HSE06": "0.57 -0.57 0.60"}, {"nucleus": "²⁹Si", "count": 4, "place_Å": "5.45 -5.45 0.00", "from_the_nearest_atom_with_the_most_spin_Å": 7.71, "neighbours": "4 Si at 2.35 to 2.36 Å", "spin_on_each_atom": {"HSE06": 0.001, "DD-PBE0": 0.002, "r²SCAN": 0.001, "PBEsol": 0.002, "PBEsol on the mesh": 0.003}, "isotropic_a_MHz": {"HSE06": -1.59, "DD-PBE0": -2.23, "r²SCAN": -2.18, "PBEsol": -2.96, "PBEsol on the mesh": -1.57}, "axial_b_MHz": {"HSE06": -0.1, "DD-PBE0": -0.14, "r²SCAN": -0.16, "PBEsol": -0.19, "PBEsol on the mesh": -0.23}, "principal_values_in_HSE06_MHz": [-1.79, -1.55, -1.42], "axis_of_b_in_HSE06": "0.35 -0.35 0.87"}, {"nucleus": "²⁹Si", "count": 8, "place_Å": "1.35 4.08 -1.37", "from_the_nearest_atom_with_the_most_spin_Å": 4.51, "neighbours": "4 Si at 2.35 to 2.36 Å", "spin_on_each_atom": {"HSE06": 0.0, "DD-PBE0": 0.0, "r²SCAN": -0.001, "PBEsol": 0.001, "PBEsol on the mesh": 0.001}, "isotropic_a_MHz": {"HSE06": 1.51, "DD-PBE0": 1.57, "r²SCAN": 2.54, "PBEsol": 1.54, "PBEsol on the mesh": 1.34}, "axial_b_MHz": {"HSE06": -0.18, "DD-PBE0": -0.2, "r²SCAN": -0.24, "PBEsol": -0.23, "PBEsol on the mesh": -0.17}, "principal_values_in_HSE06_MHz": [1.78, 1.6, 1.15], "axis_of_b_in_HSE06": "0.02 0.81 -0.59"}, {"nucleus": "²⁹Si", "count": 8, "place_Å": "-2.73 -5.44 2.72", "from_the_nearest_atom_with_the_most_spin_Å": 6.67, "neighbours": "4 Si at 2.36 Å", "spin_on_each_atom": {"HSE06": 0.0, "DD-PBE0": 0.0, "r²SCAN": -0.001, "PBEsol": 0.0, "PBEsol on the mesh": 0.0}, "isotropic_a_MHz": {"HSE06": 1.54, "DD-PBE0": 1.93, "r²SCAN": 3.41, "PBEsol": 2.03, "PBEsol on the mesh": 1.42}, "axial_b_MHz": {"HSE06": 0.04, "DD-PBE0": 0.04, "r²SCAN": 0.05, "PBEsol": 0.04, "PBEsol on the mesh": 0.04}, "principal_values_in_HSE06_MHz": [1.62, 1.54, 1.47]}], "agreement_between_methods": {"about": "Each is against HSE06. The overlap is 1 − Σ|s − s′|/Σ(|s| + |s′|) over all atoms, and is 1 where their spins are the same. The counts and the mean are over the shells above that have a principal value of 5 MHz or more in HSE06, and the mean is of the changes' sizes, in the principal value whose axis lies nearest to that of HSE06's largest.", "DD-PBE0": {"overlap_of_the_atoms'_spins": 0.93, "shells_with_the_same_sign_of_a": "3 of 3", "same_strongest_shell": true, "mean_change_in_the_largest_principal_value_percent": 14}, "r²SCAN": {"overlap_of_the_atoms'_spins": 0.93, "shells_with_the_same_sign_of_a": "3 of 3", "same_strongest_shell": false, "mean_change_in_the_largest_principal_value_percent": 24}, "PBEsol": {"overlap_of_the_atoms'_spins": 0.84, "shells_with_the_same_sign_of_a": "3 of 3", "same_strongest_shell": false, "mean_change_in_the_largest_principal_value_percent": 31}}, "host_crystal": {"space_group": "Fd-3m", "primitive_cell_Å": ["0.0000 2.7221 -2.7221", "-2.7221 -2.7221 0.0000", "0.0000 2.7221 2.7221"], "supercell_matrix": [[-3, -6, -3], [-3, 0, 3], [-3, 0, -3]], "nearest_image_Å": 16.3}, "run_times": ["a rough start in PBEsol or PBEsol+U, an HSE06 relaxation, and the couplings in HSE06 and then in the three other methods, and in PBEsol on a mesh, in VASP (216 atoms): 22,091 s on 32 vCPUs (AMD EPYC).", "a rough start in PBEsol or PBEsol+U and an HSE06 relaxation of the other state, in VASP, 2 runs (216 atoms): 3,271 to 5,254 s each on 32 vCPUs (AMD EPYC)."]}